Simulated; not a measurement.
{"formula": "DyVO4", "space_group": "I4_1/amd", "property": "relaxed structure and ground state", "method": {"name": "LDA", "program": "our DFT code", "in_general": "The crystal is relaxed with density functional theory in our DFT code, a plane-wave PAW code, using LDA, the local density approximation, with spin. DFT starts from a learned potential's guess (PET-MAD or PET-OMat) where that lies near the starting structure, and from the starting structure too where the guess goes far. A few collinear magnetic orders are tried wherever a moment survives, and the relaxation keeps the starting symmetry unless such an order lowers it. All this is at 0 K, for perfectly ordered crystals, without zero-point energy, spin–orbit coupling, a Hubbard U or long-range dispersion forces.", "caveats": ["Holding 4f in the core can leave false steps in formation energy against La and Lu, which keep it in the valence. We haven't measured them in LDA. A frozen 4f shell overstates the lanthanides' contraction. In our r²SCAN tests against measured cells, insulators' volumes were typically 2% too large with Pr or Nd and 1 to 2% too small with Dy to Tm, against 0.5% too large with Y, La or Lu.", "Its PAW files were made for PBE, and in tests two programs' LDA formation energies typically differed by 0.01 eV per atom, and by 0.02 in oxides.", "Our PAW files hold the 4f electrons of Dy in the core, as those of a trivalent ion, so its 4f moments and levels are left out unless a method treats that shell by name."]}, "notes": ["Dy is calculated as trivalent, with its 4f electrons held in the core, so their moment and levels are left out. Its PAW file is pslibrary's, regenerated by Quantum ESPRESSO 7.5's atomic code with an added f projector that was set by agreement with VASP.", "Holding 4f in the core can leave false steps in formation energy against La and Lu, which keep it in the valence. We haven't measured them in LDA. A frozen 4f shell overstates the lanthanides' contraction. In our r²SCAN tests against measured cells, insulators' volumes were typically 2% too large with Pr or Nd and 1 to 2% too small with Dy to Tm, against 0.5% too large with Y, La or Lu."], "structure": {"origin_choice": 2, "cell": {"a": 7.033, "c": 6.173}, "sites": [["Dy", "4a", 0, 0.75, 0.125], ["V", "4b", 0, 0.25, 0.375], ["O", "16h", 0, 0.0651, 0.199]], "relaxed_in": "LDA", "starting_structure": "a measured one from the Crystallography Open Database", "before_relaxation": {"space_group": "I4_1/amd", "origin_choice": 2, "cell": {"a": 7.143, "c": 6.313}, "sites": [["Dy", "4a", 0, 0.75, 0.125], ["V", "4b", 0, 0.25, 0.375], ["O", "16h", 0, 0.065, 0.199]]}}, "values": {"volume_Å3_per_atom": 12.72, "density_g_per_cm3": 6.04, "formation_energy_eV_per_atom": -3.355, "band_gap_eV": 2.93, "least_direct_gap_eV": 2.93, "magnetic_order_without_4f_moments": "none"}, "measured": ["Measured at an unlisted temperature: a = 7.143 Å and c = 6.313 Å (Fuess and Kallel, Journal of Solid State Chemistry 5, 11, 1972; COD 1526060). The relaxed volume is 5.2% smaller. In the measured cell, the relaxed fractional coordinates put every atom within 0.01 Å of its measured place."], "notes_on_the_results": {"notes": ["Relaxed DyVO₄: space group I4_1/amd, 12 atoms in the primitive cell, 12.72 Å³ per atom, 6.04 g/cm³", "Neighbours: Dy has 8 O (4 at 2.26 and 4 at 2.39 Å). V has 4 O at 1.69 Å [VO₄ tetrahedron, angles 100 to 114°]. O has 1 V at 1.69 Å and 2 Dy at 2.26 and 2.39 Å. The shortest Dy–V distance is 3.09 Å, Dy–Dy 3.84 Å and V–V 3.84 Å.", "Formation energy: −3.355 eV per atom, from hcp Dy (space group P6_3/mmc), bcc V (space group Im-3m) and O₂ molecules.", "Magnetism: no moments survive from a start with parallel spins. Dy's 4f moment is left out, since its 4f electrons are held in the core.", "Band gap (LDA): 2.93 eV, direct, at Γ."]}, "run_times": {"this_calculation": ["Our DFT code, LDA single point, 2 runs (12 atoms): 6 s (256 k-points) and 7 s (4×4×4 k-mesh, spin-polarised) on 4 vCPUs (Intel Xeon).", "Our DFT code, LDA relaxation (12 atoms, 4×4×4 k-mesh, 5 steps): 14 s on 4 vCPUs (Intel Xeon).", "Our DFT code, LDA single point with band energies, 2 runs (12 atoms, 4×4×4 k-mesh): 4 s (bands at 9 k-points) and 6 s (bands at 60 k-points) on 4 vCPUs (Intel Xeon).", "Together these used 2.5 vCPU-minutes."]}}